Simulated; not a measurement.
{"formula": "CsKSnF6", "space_group": "P312", "property": "band gap", "method": {"name": "HSE06, without phonons or spin–orbit coupling, but for the values that name the coupling", "program": "dft"}, "notes": ["The change that spin–orbit coupling makes to the gap is from HSE06 made self-consistent with it."], "structure": {"cell": {"a": 6.386, "c": 5.819}, "sites": [["Cs", "1a", 0, 0, 0], ["K", "1d", "1/3", "2/3", 0.5], ["Sn", "1f", "2/3", "1/3", 0.5], ["F", "6l", 0.4143, 0.0741, 0.6918]], "relaxed_in": "r²SCAN", "starting_structure": "a calculated one from the Alexandria database"}, "values": {"band_gap_eV": 7.83, "gap_type": "direct", "valence_top_at": "Γ", "conduction_bottom_at": "Γ", "least_direct_gap_eV": 7.83, "band_gap_with_spin_orbit_eV": 7.81, "least_direct_gap_with_spin_orbit_eV": 7.81}, "ground_state": {"method": "r²SCAN", "program": "dft", "energy_above_hull_meV_per_atom": 37, "band_gap_eV": 6.49, "band_gap_with_spin_orbit_eV": 6.49, "magnetic_order": "none"}, "notes_on_the_results": {"on_the_method": {"known_error": "In our tests on 19 halides to which it gave over 6 eV, HSE06 was 2 eV narrower than the measured gap on average."}}, "run_times": {"this_property": ["HSE06 single point with band energies (9 atoms, 36 k-points, bands at 2 k-points): 23 s on 16 vCPUs (Intel Xeon).", "HSE06 single point (9 atoms, 3×3×3 k-mesh): 8 s on 16 vCPUs (Intel Xeon).", "HSE06+SOC single point (9 atoms, 3×3×3 k-mesh): 43 s on 16 vCPUs (Intel Xeon).", "Together these used 20 vCPU-minutes."]}}